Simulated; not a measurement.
{"formula": "Ba2CaTe3", "space_group": "P-3m1", "property": "point defect", "of": {"defect": "Li on Ca's site"}, "method": {"name": "r²SCAN+rVV10 supercell at one k-point, searched from several starting structures in PBEsol, corrected for its size, and set against HSE06's band edges", "program": "VASP 6.6.1, with our DFT code for the band edges and the permittivity, and pydefect 0.10.1 for the correction", "known_error": "Twenty-four acceptors' levels were 0.26 eV from measured ones on average, and mostly too deep, and localised holes were up to 0.8 eV too deep; formation energies were 0.5 eV off for Schottky and Frenkel pairs, nearly all in halides, and a like calculation of neutral oxygen vacancies was 0.8 eV off."}, "notes": ["Charges from +1 to −1 were calculated, in a supercell of 48 atoms whose images lie 9.6 Å apart. There, at one mean-value k-point, away from Γ, VASP relaxed eleven defect structures with PBEsol, and then, with r²SCAN+rVV10, the best at each charge that the defect held. A relaxation stops, often at its first step in the second functional, once it is predicted to gain under 4 meV more in the first or 8 meV in the second, and that gain is counted. One that runs out of steps may have up to 50 meV left. The size correction (after Kumagai and Oba) uses a static permittivity of 11.4 to 11.5 by axis.", "Only the nearest neighbours are listed, so longer bonds may be left out.", "The remaining notes are on the crystal's structure and ground state.", "The gap in r²SCAN+rVV10 is typically 20 to 30% too narrow, by our tests.", "With spin–orbit coupling a gap in r²SCAN+rVV10 is usually too narrow, so it needn't be nearer the real one than the gap without."], "values": {"host_band_gap_eV": 2.18, "stable_charges": [0, -1], "further_charges_may_be_stable": true, "transition_levels": [{"charges": "0/-1", "above_valence_band_eV": 0.35, "below_conduction_band_eV": 1.83, "kind": "hole localised at the defect"}], "formation_energy_with_fermi_level_at_valence_band_top_eV": {"+1": 1.16, "0": 1.14, "-1": 1.48}, "formation_energy_with_fermi_level_in_mid_gap_eV": 0.39, "growth_for_these_energies": {"favours_the_defect": "most", "chemical_potentials_from_elements_at_0_K_eV": {"Li": -1.73, "Ca": -3.78}, "in_equilibrium_with": ["the phases into which the crystal would decompose, in its place", "solid BaTe from the Materials Project", "solid CaTe from the Materials Project", "solid BaTe₂ from the Materials Project", "solid Li₂Te from the Materials Project"]}, "unpaired_electrons": {"0": 1, "-1": 0}, "capture_of_a_carrier": {"charge_before": 0, "captures": "electron", "zero_phonon_line_eV": 1.83, "relaxation_energy_eV": 0.46, "mean_phonon_energy_meV": 17, "huang_rhys_factor": 26.4, "classical_barrier_to_nonradiative_capture_eV": 1.04, "emission_peak_if_radiative_eV": 1.38, "emission_width_at_300_K_eV": 0.37}}, "structure": {"cell": {"a": 4.797, "c": 11.804}, "sites": [["Ba", "2d", "1/3", "2/3", 0.3227], ["Ca", "1a", 0, 0, 0], ["Te", "1b", 0, 0, 0.5], ["Te", "2d", "1/3", "2/3", 0.8551]], "relaxed_in": "r²SCAN+rVV10", "starting_structure": "a calculated one from the Open Quantum Materials Database"}, "ground_state": {"method": "r²SCAN+rVV10", "program": "our DFT code", "energy_above_hull_meV_per_atom": 24, "magnetic_order": "none"}, "notes_on_the_results": {"notes": ["Aligned by the mean electrostatic potential, HSE06's valence-band top lies 0.25 eV below r²SCAN+rVV10's, and its conduction-band bottom 0.19 eV above r²SCAN+rVV10's, whose gap is 1.73 eV with the supercell's settings. These values leave out spin–orbit coupling, which narrows the ground state's gap by 0.24 eV. Unless it is said below, a deep level stays put while those edges move, so its depth changes by that edge's shift.", "At the level (0/−1) the hole is localised on a pair of Te that were 4.75 Å apart. Its energy is taken from the orbital that it empties, in the distorted cell with that orbital filled, since r²SCAN would spread it out, and moves with the valence-band top from r²SCAN to HSE06. It isn't known whether the defect can turn positive, since no starting structure put a second hole into the first one's distortion.", "At a charge of −1, it has 6 Te at 3.23 to 3.32 Å, where Ca had 6 Te at 3.26 Å. At a charge of 0 the defect has the localised hole. It is shared by two Te, which close from 4.75 to 4.45 Å and hold 49% and 25% of its orbital.", "At a charge of +1 it or the atoms near it can rearrange, but the best such structure that was found misses being stable by 0.02 eV where it comes nearest: it has 5 Te at 2.87 to 3.40 Å, where Ca had 6 Te at 3.26 Å (of which 1 Te is now 3.56 Å away), and lies 0.6 Å off the site, and 2 Te atoms have moved 0.8 Å towards the defect's site, and two Te have formed a bond of 2.85 Å.", "These energies put the crystal 24 meV per atom above its competing phases of other formulas, which is within the functional's error, so it is taken as level with them, which narrows the chemical potentials' range or fixes them.", "At a charge of 0 the defect can capture an electron from the conduction-band bottom, which frees 1.83 eV. The atoms then move, by 5.9 amu^½ Å in mass-weighted distance, and give 0.46 eV to phonons, so the emission peaks at 1.38 eV. Of that relaxation, 0.09 eV is the correction for the cell's size, mostly for the ions' polarisation beyond it. The motion and its forces are only those within the cell. By the forces that set off that motion, the phonons' mean energy is 17 meV, and so the Huang–Rhys factor is 26. That makes the band 0.21 eV wide at half its height in the cold, and 0.37 eV at 300 K. The two states' parabolas cross 1.0 eV up, which is the classical barrier to capture without light. Any error in HSE06's gap passes into these energies. Stiff modes rule the phonons' mean energy, so the Huang–Rhys factor is a lower bound. In our tests in GaN, this method's emission peaks were 0.15 to 0.9 eV too low.", "With the Fermi level less than 0.70 eV below the conduction-band bottom its energy is below zero, so it would form until it had pushed the Fermi level back."]}, "run_times": {"this_property": ["Our DFT code, r²SCAN single point, 2 runs (6 atoms): 6 s (50 k-points) and 13 s (243 k-points) on 4 vCPUs (AMD EPYC).", "Our DFT code, r²SCAN single point with band energies, 2 runs (6 atoms, 50 k-points): 10 s (bands at 20 k-points) and 15 s (bands at 52 k-points) on 4 vCPUs (AMD EPYC).", "Our DFT code, HSE06 single point with band energies (6 atoms, 50 k-points, bands at 1 k-point): 29 s on 16 vCPUs (AMD EPYC).", "Our DFT code, r²SCAN single point with band energies (6 atoms, 72 k-points, bands at 4 k-points): 6 s on 4 vCPUs (AMD EPYC).", "Our DFT code, r²SCAN DFPT Γ-point phonons, permittivity and Born charges with their ground state (6 atoms, 72 k-points, further k-points of its own for the field's response): 21 s on 16 vCPUs (AMD EPYC).", "pydefect, finite-size charge corrections, 16 runs: 2 to 3 s each on 4 vCPUs (AMD EPYC), summing to 40 s.", "Its runs, timed or not, include those on the perfect crystal, and any on an element, but not those behind its hull of competing phases."]}}